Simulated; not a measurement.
{"formula": "LaHgO2Cl", "space_group": "P2_1/m", "property": "spin–orbit splittings at the band edges", "method": {"name": "r²SCAN with spin–orbit coupling", "program": "dft", "known_error": "In our tests on 11 semiconductors with no atom heavier than tellurium, r²SCAN's split-off energies were typically 5% under the measured ones (in Carrier and Wei, arXiv:cond-mat/0403409), while its gaps are usually too narrow, and its spin splittings have had only one test against measurement (Sakano et al., arXiv:1205.3005)."}, "notes": ["The bands, and so the gap, were made self-consistent with spin–orbit coupling, with no atom moved.", "The crystal has an inversion, which with time reversal keeps every level twofold, so no band's spins are split.", "Coordinates of k are in the reciprocal axes of the conventional cell.", "The remaining notes are on the crystal's structure and ground state.", "The gap in r²SCAN is typically 20 to 30% too narrow, by our tests."], "values": {"r²SCAN_gap_without_the_coupling_eV": 3.21, "r²SCAN_gap_with_the_coupling_eV": 3.22, "valence_top_at": "near k = (0.5, 0.21, −0.5)", "conduction_bottom_at": "Γ", "valence_spin_splitting_meV": 0, "valence_spin_splitting_coefficient_α_eV_Å": 0, "conduction_spin_splitting_meV": 0, "conduction_spin_splitting_coefficient_α_eV_Å": 0}, "structure": {"cell": {"a": 6.777, "b": 3.799, "c": 7.68, "beta": 98.35}, "sites": [["La", "2e", 0.1276, 0.25, 0.2179], ["Hg", "2e", 0.3748, 0.25, 0.8413], ["O", "2e", 0.0874, 0.25, 0.8841], ["O", "2e", 0.6677, 0.25, 0.8347], ["Cl", "2e", 0.7818, 0.25, 0.4572]], "relaxed_in": "r²SCAN", "starting_structure": "a calculated one from the Alexandria database"}, "ground_state": {"method": "r²SCAN", "program": "dft", "energy_above_hull_meV_per_atom": 23, "magnetic_order": "none"}, "notes_on_the_results": {"notes": ["Without the coupling, neither edge is a threefold level that lies clear of the other bands, so no split-off energy is given."]}, "run_times": {"this_property": ["r²SCAN+SOC single point with band energies (10 atoms, 48 k-points, with a search for the band edges over many further k-points): 15 s on 16 vCPUs (Intel Xeon)."]}}